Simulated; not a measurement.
{"film": "amorphous InGaZnO₄ (cooled at 3 K/ps)", "defect": "an oxygen vacancy", "method": "Plane-wave PAW DFT in VASP 6.6.1, with the potentials In_d, Ga_d_GW, Zn, O and H, at 450 eV, in a periodic amorphous cell of about 72 metal atoms, made self-consistent at the one k-point (¼, ¼, ¼). Each run begins with a rough one in PBEsol, which in a charged cell gives a BRMIX warning, as it starts from neutral atoms. Every run is a single point at a structure that r²SCAN relaxed in our DFT code, in a cell that a learned potential had quenched. A defect's structure is a minimum from a search about one site. It needn't be the lowest there, nor its charge the stable one. The cell has one defect for about 100 O, and a uniform background cancels any charge. Its O are matched to the perfect film's by the least movement, which also names any vacant site, and a distance from the defect is from the nearest of that site and its H. r²SCAN and LAK are meta-GGAs, and HSE06 is a screened hybrid. A shift is a core electron's binding energy, as XPS sees it, less its element's mean in the perfect cell. An initial-state shift has no hole, and is that of the depth of r²SCAN's 1s level, for the metals too. A shift with the hole comes from the cost in total energy of taking an electron from one atom's O 1s, In 3d, Ga 2p or Zn 2p shell and out of the cell, while the valence electrons relax, without spin, and the atoms and the other core electrons are held. That cost less the 1s level's depth is set against its mean over eight O, or two atoms of that metal, drawn at random from the perfect cell, and the difference is added to the initial-state shift. A defect's cell is aligned with the perfect one on the levels of the half of the atoms that lie furthest from the defect. The atoms described are any hydroxyl's O, the nearest metal to any H on metal and, where electrons are trapped, the nearby metal or pair of metals whose spheres gain most s electrons in r²SCAN. Beside an H, those must also match the metals that hold the electrons in our DFT code. If that leaves no O or no metal, the most changed one is added, which is that within 4 Å whose 1s level the defect moves most, up or down. In, Ga and Zn count as bonded to O within 2.65, 2.35 and 2.5 Å, and to H within 2.45, 2.2 and 2.25, and H to O within 1.3.", "film's_making": "The film is modelled by 8 cubic, periodic and stoichiometric cells of 168 atoms, with no surface and no hydrogen of their own. A learned potential cooled each from a melt, at 3 K/ps from 1,900 to 700 K, at no pressure. r²SCAN relaxed the cells to zero pressure, though a cube keeps a shear stress of about 1 GPa, and aged them: it put a vacancy (neutral, and +2) or a proton at each O, or a hydride beside each metal atom, relaxed, undid that and relaxed again, and kept any form that was over 0.04 eV lower with no O–O or metal–metal bond. A wider search can still find lower ones. A sputtered or ALD film isn't made so, and its structure may differ.", "known_errors": "An initial-state shift can have the wrong sign beside a defect: in our first 450 or so defects, r²SCAN's hole added 0.4 to 1.0 eV at a hydroxyl, and took 0.3 to 1.0 eV from a metal with trapped electrons, 0.2 ± 0.1 from a hydride's metal and 0.1 ± 0.2 from an O beside a vacancy. Beside a charged defect that was alone, with no free carriers, the shifts would be roughly 0.2 eV higher for each positive charge and lower for each negative one, which can be 100% of them, and that isn't added. The few drawn atoms leave the zero of the shifts with a hole unsure by about 0.04 eV, or 8% of a shift of 0.5 eV. In five defects' cells, a cutoff of 600 eV or four k-points moved r²SCAN's shifts by at most 0.01 eV, or 2% of their mean size. Between gases, such shifts were within about 5% of those of PySCF with all electrons, though each metal had only two or three gases. No larger cell was tried, and no second code has repeated a film.", "lab_check": "Against hydroxyls' measured O 1s shifts in eight crystalline hydroxides and oxyhydroxides, r²SCAN's were 14% (0.16 eV) off on average, mostly too small, which passes our bar of 25%. LAK's and HSE06's were 12% off. In amorphous InGaZnO₄, ZnGa₂O₄ and ZnAl₂O₄, seven separations of O 1s from a metal's line, less the same in that metal's own oxide, were 92% (0.23 eV) off in r²SCAN, which misses that bar, though the sources themselves scatter by 0.1 to 0.3 eV. The shifts of metal–metal bonds in GaSe and InSe had the right sign and were 33% too small, but are too few for a test. No shift at a vacancy or a hydride was checked.", "series": "XPS shifts: oxygen vacancies in amorphous InGaZnO₄ (cooled at 3 K/ps)", "cell": {"name": "cell 1, site 120", "atoms_with_no_defect": "In24 Ga24 Zn24 O96", "side_Å": 12.86, "film's_density_g/cm³": 5.88}, "charge": "+2", "metals_about_the_vacant_site_in_the_perfect_film": "InGaZn2", "atoms_within_4_Å_of_the_defect_or_described_below,_by_their_numbers_in_this_cell,_xyz_in_Å": "the vacant site: 0.00 0.00 0.00; Zn 59: -1.17 0.11 1.71; Zn 70: 0.34 1.50 -1.74; O 86: 1.17 -0.88 1.94; In 11: 2.14 0.66 1.04; O 135: -0.55 2.13 1.56; O 134: 1.63 2.20 -0.35; O 156: 1.33 0.03 -2.55; O 80: -1.50 2.01 -1.42; O 108: -2.00 -1.17 -1.76; O 107: -0.17 -2.92 0.29; Zn 66: -2.75 0.48 -1.07; O 165: -2.79 1.01 0.77; Ga 40: -1.01 -2.60 -1.36; Ga 28: -1.83 2.80 0.27; O 88: -1.90 -1.50 2.45; O 119: 0.64 -2.92 -2.12; O 117: 3.74 0.25 -0.18; O 150: -0.61 0.57 3.70; Ga 27: 1.58 -1.71 -3.07; In 14: 2.00 -2.83 1.72", "about_this_form": ["The film doesn't go back once this defect is undone, so its changes include a lasting rearrangement."], "atoms": [{"line": "O 1s of atom 86", "is": "the most changed O within 4 Å", "neighbours_(and_how_many_O_each_metal_has)": "Zn at 1.98 Å (4 O), In at 2.03 Å (4 O), In at 2.13 Å (6 O)", "from_the_defect_Å": 2.42, "in_the_perfect_film": "Zn at 1.89 Å (4 O), In at 2.04 Å (6 O), In at 2.04 Å (5 O)", "moved_from_there_Å": 0.59, "initial-state_shift_in_r²SCAN_eV": 0.67, "of_which_the_change_from_the_perfect_film_eV": 1.15, "shift_with_the_hole_eV": {"r²SCAN": 0.38, "LAK": 0.39, "HSE06": 0.44}}, {"line": "In 3d of atom 11", "is": "the most changed metal within 4 Å", "neighbours": "O at 2.01, 2.03, 2.05 and 2.14 Å; nearest metal Zn at 2.86 Å", "from_the_defect_Å": 2.47, "in_the_perfect_film": "O at 2.04, 2.09, 2.09, 2.18 and 2.21 Å; nearest metal Zn at 2.90 Å", "moved_from_there_Å": 0.26, "initial-state_shift_in_r²SCAN_eV": 0.36, "of_which_the_change_from_the_perfect_film_eV": 0.59, "shift_with_the_hole_eV": {"r²SCAN": 0.35, "LAK": 0.33, "HSE06": 0.39}}], "other_atoms_within_4_Å": {"columns": "the atom (and its neighbours), its distance from the defect in Å, its initial-state shift in r²SCAN, and the change in that from the perfect film, in eV", "rows": ["Zn 59 (4 O) 2.07 0.70 0.40", "Zn 70 (4 O, was 5 O) 2.32 0.43 0.49", "O 135 (Ga2Zn, was Ga3) 2.70 0.34 0.53", "O 134 (InGaZn2) 2.76 0.93 0.62", "O 156 (InGaZn) 2.87 0.00 0.26", "O 80 (InGaZn2) 2.88 0.29 0.18", "O 108 (InGaZn) 2.91 0.34 0.01", "O 107 (In3Ga) 2.94 0.06 -0.16", "Zn 66 (4 O) 2.99 0.22 0.00", "O 165 (InGaZn2) 3.07 0.39 0.04", "Ga 40 (4 O) 3.10 0.01 -0.16", "Ga 28 (5 O) 3.36 0.17 0.10", "O 88 (In2Zn) 3.45 -0.52 -0.10", "O 119 (InGa2) 3.67 -0.23 -0.45", "O 117 (InZn2) 3.76 0.14 0.40", "O 150 (InGaZn2) 3.79 0.11 -0.35", "Ga 27 (4 O) 3.85 -0.40 -0.06", "In 14 (6 O) 3.87 0.21 0.47"]}, "initial-state_shifts_in_r²SCAN_of_the_cell's_95_O": {"mean_change_from_the_perfect_film_of_the_12_within_4_Å_eV": 0.18, "greatest_eV": {"here": 0.93, "at_the_same_sites_in_the_perfect_film": 0.87}, "number_over_+0.8_eV": {"here": 1, "at_the_same_sites_in_the_perfect_film": 1}}, "rough_addition_to_the_shifts_beside_the_defect_if_it_were_alone,_with_no_background_or_free_carriers,_as_a_point_charge_in_the_film's_calculated_static_permittivity_eV": 0.41, "mean_seconds_for_one_hole_on_16_vCPUs,_with_the_last_two_starting_from_r²SCAN's_orbitals": {"the start in PBEsol": 209, "r²SCAN": 322, "LAK": 356, "HSE06": 2256}, "run_times": ["r²SCAN ground state, with core levels and field gradients, in VASP, 2 runs (167 to 168 atoms): 471 to 1,156 s each on 16 vCPUs (Intel Xeon).", "single points with a core hole in r²SCAN, then LAK, then HSE06, in VASP, 2 runs (167 atoms): 2,987 to 3,304 s each on 16 vCPUs (AMD EPYC).", "LAK ground state, with core levels and field gradients, in VASP (167 atoms): 1,608 s on 16 vCPUs (Intel Xeon).", "HSE06 ground state, with core levels and field gradients, in VASP (167 atoms): 3,911 s on 16 vCPUs (AMD EPYC)."]}